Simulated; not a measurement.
{"series": "added N, on bare Cu(111)", "what_changes": "the coverage", "about": "These values are gathered from the members' own records, and the series may have further members that aren't given here. A pair of members is compared in the methods that have both. The methods disagree on it if two put it in opposite orders, each by more than any stated margin, and it's otherwise too close to tell if one is within that margin. Signs are counted likewise. A percentage is null where the mean size is within the margin. Agreement between methods doesn't show that they're right.", "quantities": [{"quantity": "the mean energy of 1/2 N₂(g) → N(surface), in eV", "methods_and_checks": ["r²SCAN+rVV10, on the lowest structures that a search on learned potentials and DFT's relaxations found. A mean or a change counts from the starting surface. RPBE and rev-vdW-DF2 are single points on the r²SCAN+rVV10 structures and lattice, and of those only rev-vdW-DF2 has dispersion. The cell keeps the untreated lattice, so a modified layer can be strained. Energies have no zero-point, thermal or spin–orbit terms, and none is a barrier. Against measurements, r²SCAN+rVV10 overbound atoms on metals by a mean 12% of their bonds (28% for halogens), where RPBE erred by 5%, and its shifts of levels were off by 38%. Both missed our marks."], "members": [{"member": "1.5 per nm², or 1/12 for each (1×1) cell of the unreconstructed face", "note": "The added atoms lie on the surface, and break none of its back bonds.", "r²SCAN+rVV10": 1.22, "RPBE": 1.88, "rev-vdW-DF2": 1.41}, {"member": "4.6 per nm², or 1/4 for each (1×1) cell of the unreconstructed face", "note": "Back bonds broken in the cell: 6. Added atoms that lie beneath a neighbour: 0.", "r²SCAN+rVV10": 0.92, "RPBE": 1.64, "rev-vdW-DF2": 1.14}, {"member": "6.1 per nm², or 1/3 for each (1×1) cell of the unreconstructed face", "note": "Back bonds broken in the cell: 14. Added atoms that lie beneath a neighbour: 0. Atoms other than H, N, O, S and halogens that lie over 1.2 Å from the starting places that they best match: 2 Cu (up to 1.7 Å). New bonds among the surface's own atoms: 3 Cu–Cu.", "r²SCAN+rVV10": 1.02, "RPBE": 1.71, "rev-vdW-DF2": 1.19}, {"member": "9.1 per nm², or 1/2 for each (1×1) cell of the unreconstructed face", "note": "Back bonds broken in the cell: 37. Added atoms that lie beneath a neighbour: 5. Atoms other than H, N, O, S and halogens that lie over 1.2 Å from the starting places that they best match: 10 Cu (up to 2.3 Å; 3 lifted by over 1.5 Å, and at most 2.3). With so many moved, another matching of the atoms could give far fewer broken and new bonds. New bonds among the surface's own atoms: 7 Cu–Cu.", "r²SCAN+rVV10": 0.82, "RPBE": 1.34, "rev-vdW-DF2": 0.94}, {"member": "13.7 per nm², or 3/4 for each (1×1) cell of the unreconstructed face", "note": "Back bonds broken in the cell: 41. Added atoms that lie beneath a neighbour: 7. Atoms other than H, N, O, S and halogens that lie over 1.2 Å from the starting places that they best match: 5 Cu (up to 4.8 Å; 5 lifted by over 1.5 Å, and at most 4.6). New bonds among the surface's own atoms: 7 Cu–Cu.", "r²SCAN+rVV10": 0.97, "RPBE": 1.52, "rev-vdW-DF2": 1.1}, {"member": "18.2 per nm², or 1 for each (1×1) cell of the unreconstructed face", "note": "Back bonds broken in the cell: 66. Added atoms that lie beneath a neighbour: 8. Atoms other than H, N, O, S and halogens that lie over 1.2 Å from the starting places that they best match: 14 Cu (up to 4.7 Å; 7 lifted by over 1.5 Å, and at most 4.6). With so many moved, another matching of the atoms could give far fewer broken and new bonds. New bonds among the surface's own atoms: 11 Cu–Cu.", "r²SCAN+rVV10": 1.06, "RPBE": 1.6, "rev-vdW-DF2": 1.17}], "agreement": {"margin": 0.03, "all methods": {"on_each_member's_sign": {"agree": 6, "disagree": 0}, "on_each_pair's_order": {"agree": 12, "disagree": 3}}, "RPBE against r²SCAN+rVV10": {"on_each_member's_sign": {"agree": 6, "disagree": 0}, "on_each_pair's_order": {"agree": 12, "disagree": 3}, "mean_difference": 0.613, "mean_absolute_difference_as_percent_of_the_mean_size": 61.2, "mean_absolute_difference_in_changes_between_members_as_percent_of_their_mean_size": 63.2}, "rev-vdW-DF2 against r²SCAN+rVV10": {"on_each_member's_sign": {"agree": 6, "disagree": 0}, "on_each_pair's_order": {"agree": 12, "disagree": 1, "too_close_to_tell": 2}, "mean_difference": 0.157, "mean_absolute_difference_as_percent_of_the_mean_size": 15.6, "mean_absolute_difference_in_changes_between_members_as_percent_of_their_mean_size": 32.4}}}, {"quantity": "the change of the work function, in eV", "methods_and_checks": [{"for": ["1.5 per nm², or 1/12 for each (1×1) cell of the unreconstructed face"], "about": "r²SCAN+rVV10, on the lowest structures that a search on learned potentials and DFT's relaxations found. A mean or a change counts from the starting surface. RPBE and rev-vdW-DF2 are single points on the r²SCAN+rVV10 structures and lattice, and of those only rev-vdW-DF2 has dispersion. The cell keeps the untreated lattice, so a modified layer can be strained. Energies have no zero-point, thermal or spin–orbit terms, and none is a barrier. Against measurements, r²SCAN+rVV10 overbound atoms on metals by a mean 12% of their bonds (28% for halogens), where RPBE erred by 5%, and its shifts of levels were off by 38%. Both missed our marks."}, {"for": ["4.6 per nm², or 1/4 for each (1×1) cell of the unreconstructed face", "6.1 per nm², or 1/3 for each (1×1) cell of the unreconstructed face", "9.1 per nm², or 1/2 for each (1×1) cell of the unreconstructed face", "13.7 per nm², or 3/4 for each (1×1) cell of the unreconstructed face", "18.2 per nm², or 1 for each (1×1) cell of the unreconstructed face"], "about": "r²SCAN+rVV10, on the lowest structures that a search on learned potentials and DFT's relaxations found. A mean or a change counts from the starting surface. RPBE and rev-vdW-DF2 are single points on the r²SCAN+rVV10 structures and lattice, and of those only rev-vdW-DF2 has dispersion. The cell keeps the untreated lattice, so a modified layer can be strained. Energies have no zero-point, thermal or spin–orbit terms, and none is a barrier. Against measurements, r²SCAN+rVV10 overbound atoms on metals by a mean 12% of their bonds (28% for halogens), where RPBE erred by 5%, and its shifts of levels were off by 38%. Both missed our marks. A rebuilt layer's shift of levels depends on the structure that its search ended in, which all the methods share. In 76 such layers a second search moved it by a mean 22% (0.24 eV) in r²SCAN+rVV10, and by up to 2 eV, with a change of sign. It moved 78 plain overlayers' shifts by a mean 4%, and seven of those by 0.05 to 0.5 eV."}], "members": [{"member": "1.5 per nm², or 1/12 for each (1×1) cell of the unreconstructed face", "r²SCAN+rVV10": 0.28, "RPBE": 0.27, "rev-vdW-DF2": 0.28}, {"member": "4.6 per nm², or 1/4 for each (1×1) cell of the unreconstructed face", "r²SCAN+rVV10": 0.25, "RPBE": 0.22, "rev-vdW-DF2": 0.26}, {"member": "6.1 per nm², or 1/3 for each (1×1) cell of the unreconstructed face", "r²SCAN+rVV10": -0.05, "RPBE": -0.06, "rev-vdW-DF2": -0.02}, {"member": "9.1 per nm², or 1/2 for each (1×1) cell of the unreconstructed face", "r²SCAN+rVV10": 0.06, "RPBE": 0.1, "rev-vdW-DF2": 0.14}, {"member": "13.7 per nm², or 3/4 for each (1×1) cell of the unreconstructed face", "r²SCAN+rVV10": 0.1, "RPBE": 0.08, "rev-vdW-DF2": 0.13}, {"member": "18.2 per nm², or 1 for each (1×1) cell of the unreconstructed face", "r²SCAN+rVV10": -0.1, "RPBE": -0.11, "rev-vdW-DF2": -0.04}], "agreement": {"margin": 0.03, "all methods": {"on_each_member's_sign": {"agree": 5, "disagree": 0, "too_close_to_tell": 1}, "on_each_pair's_order": {"agree": 12, "disagree": 0, "too_close_to_tell": 3}}, "RPBE against r²SCAN+rVV10": {"on_each_member's_sign": {"agree": 6, "disagree": 0}, "on_each_pair's_order": {"agree": 13, "disagree": 0, "too_close_to_tell": 2}, "mean_difference": -0.00667, "mean_absolute_difference_as_percent_of_the_mean_size": 14.3, "mean_absolute_difference_in_changes_between_members_as_percent_of_their_mean_size": 13.4}, "rev-vdW-DF2 against r²SCAN+rVV10": {"on_each_member's_sign": {"agree": 5, "disagree": 0, "too_close_to_tell": 1}, "on_each_pair's_order": {"agree": 12, "disagree": 0, "too_close_to_tell": 3}, "mean_difference": 0.035, "mean_absolute_difference_as_percent_of_the_mean_size": 25.0, "mean_absolute_difference_in_changes_between_members_as_percent_of_their_mean_size": 19.4}}}, {"quantity": "the energy to take off Cu(g), in eV", "methods_and_checks": ["r²SCAN+rVV10. Each value is one local removal from the lowest structure that a search found, with ligands from within 5 Å. What stays behind was only relaxed, so a value is an upper bound, and can jump by several eV between members with the atom that was within reach and how well its hole heals. All the methods share those structures, so their agreement doesn't make such a jump a trend in etching. None has been checked against a measurement. RPBE and rev-vdW-DF2 are single points on the r²SCAN+rVV10 structures and lattice, and of those only rev-vdW-DF2 has dispersion. The cell keeps the untreated lattice, so a modified layer can be strained. Energies have no zero-point, thermal or spin–orbit terms, and none is a barrier."], "members": [{"member": "1.5 per nm², or 1/12 for each (1×1) cell of the unreconstructed face", "note": "Bonds cut: 9 Cu–Cu and 1 Cu–N.", "r²SCAN+rVV10": 4.91, "RPBE": 3.71, "rev-vdW-DF2": 4.27}, {"member": "4.6 per nm², or 1/4 for each (1×1) cell of the unreconstructed face", "note": "Bonds cut: 6 Cu–Cu and 1 Cu–N.", "r²SCAN+rVV10": 4.71, "RPBE": 3.45, "rev-vdW-DF2": 4.05}, {"member": "6.1 per nm², or 1/3 for each (1×1) cell of the unreconstructed face", "note": "Bonds cut: 8 Cu–Cu.", "r²SCAN+rVV10": 3.54, "RPBE": 2.33, "rev-vdW-DF2": 2.99}, {"member": "9.1 per nm², or 1/2 for each (1×1) cell of the unreconstructed face", "note": "Bonds cut: 7 Cu–Cu and 2 Cu–N. Its own record lists a doubt.", "r²SCAN+rVV10": 4.51, "RPBE": 3.11, "rev-vdW-DF2": 3.84}, {"member": "13.7 per nm², or 3/4 for each (1×1) cell of the unreconstructed face", "note": "Bonds cut: 7 Cu–Cu and 1 Cu–N.", "r²SCAN+rVV10": 4.18, "RPBE": 2.78, "rev-vdW-DF2": 3.53}, {"member": "18.2 per nm², or 1 for each (1×1) cell of the unreconstructed face", "note": "Bonds cut: 6 Cu–Cu and 1 Cu–N.", "r²SCAN+rVV10": 3.98, "RPBE": 2.6, "rev-vdW-DF2": 3.35}], "agreement": {"margin": 0.03, "all methods": {"on_each_member's_sign": {"agree": 6, "disagree": 0}, "on_each_pair's_order": {"agree": 15, "disagree": 0}}, "RPBE against r²SCAN+rVV10": {"on_each_member's_sign": {"agree": 6, "disagree": 0}, "on_each_pair's_order": {"agree": 15, "disagree": 0}, "mean_difference": -1.31, "mean_absolute_difference_as_percent_of_the_mean_size": 30.4, "mean_absolute_difference_in_changes_between_members_as_percent_of_their_mean_size": 18.0}, "rev-vdW-DF2 against r²SCAN+rVV10": {"on_each_member's_sign": {"agree": 6, "disagree": 0}, "on_each_pair's_order": {"agree": 15, "disagree": 0}, "mean_difference": -0.633, "mean_absolute_difference_as_percent_of_the_mean_size": 14.7, "mean_absolute_difference_in_changes_between_members_as_percent_of_their_mean_size": 7.5}}}]}